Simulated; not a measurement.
{"formula": "KEuCu2F8", "space_group": "I422", "property": "refractive index and optical absorption", "method": {"name": "r²SCAN by independent particles, moved to HSE06's gap, without excitons, local fields, phonons or spin–orbit coupling", "program": "dft", "known_error": "We have no test on magnets, and in our tests on 54 other crystals with direct gaps over 1.2 eV, it missed the refractive index measured below the gap by 3% on average."}, "notes": ["Spin–orbit coupling, which is left out, splits a partly filled f shell, and may change the gap and this spectrum markedly.", "The onsets share the error of HSE06's gap. In our tests on 44 magnetic insulators of 3d metals, HSE06 missed the measured gap, mostly an edge of absorption, by 0.7 eV on average, and was usually too wide.", "The remaining notes are on the crystal's structure and ground state.", "r²SCAN puts Eu's filled 4f levels too high, which narrows the gap of a compound of divalent Eu or closes it, and its volume can be 5% too small. It also binds trivalent Eu too weakly, by about 0.6 eV for each Eu atom beyond its usual error, in our test against measurement.", "Beside the open 4f shell of trivalent Ce, Eu or Yb, the gap in r²SCAN usually opens at the 4f levels, and was 4 to 8 times too narrow in our tests on five oxides.", "r²SCAN can choose the wrong magnetic order, or give one to a crystal that really has none."], "caution": "Some of these results are doubtful; see the notes after them.", "values": {"refractive_index_at_long_wavelengths": 1.54, "electronic_permittivity": 2.36, "refractive_index_at_589_nm": 1.56, "refractive_index_at_589_nm_by_polarisation": {"across c": 1.55, "along c": 1.59}, "birefringence_at_long_wavelengths": 0.037, "birefringence_at_589_nm": 0.045, "abbe_number": 27, "onset_of_direct_absorption_at_1_per_μm_eV": 4.07, "onset_above_band_gap_eV": 0.05, "onset_of_direct_absorption_at_10_per_μm_eV": 4.07, "direct_absorption_at_589_nm_per_μm": 0, "efficiency_of_an_ideal_solar_cell_0.5_μm_thick_by_direct_absorption_percent": 0.0}, "structure": {"cell": {"a": 5.669, "c": 10.39}, "sites": [["K", "2a", 0, 0, 0], ["Eu", "2b", 0, 0, 0.5], ["Cu", "4d", 0, 0.5, 0.25], ["F", "16k", 0.1475, 0.3091, 0.6252]], "relaxed_in": "r²SCAN", "starting_structure": "a calculated one, made by putting other elements into a structure from the Materials Project or the Crystallography Open Database and relaxing it with the learned potential PET-OMat"}, "ground_state": {"method": "r²SCAN", "program": "dft", "energy_above_hull_meV_per_atom": 16, "magnetic_order": "ferromagnetic"}, "notes_on_the_results": {"notes": ["Every transition is moved up by 3.35 eV, which makes the least direct gap 4.07 eV, as in HSE06. The band gap in HSE06 is 4.02 eV, and without phonons nothing is absorbed between the two.", "The transition across r²SCAN's least direct gap, at Γ, is weak: its Kane energy 2|p|²/m is 0.04 eV, as a mean over polarisations (0.05 across c and 0.00 along c). That is summed over the 2 transitions within about 0.03 eV of the lowest. No transition at that point up to 3.0 eV higher has a mean Kane energy of 1 eV. But absorption is strong just above that gap, so the transition across the least direct gap doesn't describe the edge.", "Up to 11 eV, the mean ε₂, smoothed by 0.1 eV, has 5 peaks, of which the lowest in energy and the most prominent are 2.6 at 4.2 eV, 0.79 at 7.9 eV, 1.2 at 8.7 eV and 1.6 at 9.5 eV.", "The shift exceeds the gap that it corrects, so the strength of the absorption near the edge is uncertain. Where that absorption is strong, the index is uncertain too, even at long wavelengths. In a magnet one shift for all transitions is crude, and those within an ion's own shell, which colour many such crystals, are missing. r²SCAN misplaces the f levels of Eu, so the transitions from or to them are unreliable.", "The remaining notes are on the crystal's structure and ground state.", "Its Eu has a moment of about 6 μB, which marks it as trivalent, or nearly so. The real trivalent ion has no moment in its ground state, since its orbital moment, which is left out here, cancels its spin. r²SCAN also puts its one empty majority-spin 4f level at or just above the Fermi level, which closes any real gap or makes it far too narrow."]}, "run_times": {"this_property": ["HSE06 single point with band energies (12 atoms, 75 k-points, bands at 4 k-points, spin-polarised): 36 s on 16 vCPUs (AMD EPYC).", "r²SCAN single point with independent-particle optics (12 atoms, 256 k-points, 113 bands, k·p interpolation between the k-points, spin-polarised): 3.4 min on 4 vCPUs (Intel Xeon).", "r²SCAN single point with independent-particle optics (12 atoms, 256 k-points, 1 k-point for the optics, 28 empty bands, spin-polarised): 3.3 min on 4 vCPUs (Intel Xeon).", "Together these used 36 vCPU-minutes."]}}